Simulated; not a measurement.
{"formula": "BaLu2O4", "space_group": "Pnma", "property": "Seebeck coefficient against doping and temperature", "of": {"carriers": "electrons"}, "method": {"name": "Boltzmann equation at a constant relaxation time, on r²SCAN's bands with spin–orbit coupling", "program": "The DFT code and BoltzTraP2 26.3.1", "known_error": "In our only tests with gaps over 1 eV in r²SCAN, on three oxides and TiCoSb, whose gaps reach 2.2 eV, it fell short of all 14 measured coefficients, typically by a third. Our checks add no k-points between the lines that a note describes, so a value can occasionally be off by several times what they show, above all where many bands cross near an edge, as in a supercell."}, "notes": ["Each mass is that of one parabolic band with as many electrons and the same conductivity or Seebeck coefficient.", "The values without an axis are for grains of all orientations side by side.", "While one sign of carrier conducts, the coefficient depends on how the relaxation time changes with energy, and not on its length. The second set of values has scattering in proportion to the density of states, which in doped crystals missed measurements by more, nearly always falling short, and sometimes had the wrong sign.", "The highest power factor is sought among the dopings of 10¹⁷ to 10²¹ per cm³ that give the coefficient the carriers' own sign, and leave the Fermi level within 0.5 eV of the gap.", "Doping only moves the Fermi level in the static crystal's bands, which is crude at 10²¹ per cm³. Phonon drag and polarons are left out, and whether the crystal can be so doped or so heated isn't calculated.", "The remaining notes are on the crystal's structure and ground state.", "The gap in r²SCAN is typically 20 to 30% too narrow, by our tests."], "caution": "The crystal's structure or ground state is in some doubt; see the notes after the results.", "values": {"net_doping_per_cm3": [1e+18, 1e+19, 1e+20, 1e+21], "seebeck_coefficient_microvolt_per_K": {"300 K": [-444, -251, -91, -19], "600 K": [-536, -340, -158, -40], "900 K": [-590, -393, -203, -62]}, "seebeck_coefficient_with_scattering_by_density_of_states_microvolt_per_K": {"300 K": [-399, -208, -62, -7], "600 K": [-488, -292, -117, -16], "900 K": [-539, -342, -156, -26]}, "seebeck_coefficient_by_axis_microvolt_per_K": {"a": {"300 K": [-442, -248, -88, -5], "600 K": [-531, -334, -152, -17], "900 K": [-581, -384, -194, -33]}, "b": {"300 K": [-445, -252, -92, -25], "600 K": [-538, -341, -160, -50], "900 K": [-594, -396, -208, -73]}, "c": {"300 K": [-444, -250, -91, -8], "600 K": [-535, -339, -157, -22], "900 K": [-587, -390, -200, -40]}}, "conductivity_over_relaxation_time_1e18_per_ohm_m_s": {"300 K": [0.047, 0.47, 4.6, 39], "600 K": [0.046, 0.46, 4.5, 38], "900 K": [0.045, 0.45, 4.4, 37]}, "conductivity_over_relaxation_time_by_axis_1e18_per_ohm_m_s": {"a": {"300 K": [0.026, 0.26, 2.4, 17], "600 K": [0.025, 0.24, 2.4, 16], "900 K": [0.023, 0.23, 2.2, 15]}, "b": {"300 K": [0.082, 0.82, 8.1, 76], "600 K": [0.082, 0.82, 8.1, 76], "900 K": [0.081, 0.81, 8.0, 76]}, "c": {"300 K": [0.032, 0.32, 3.1, 24], "600 K": [0.031, 0.31, 3.0, 23], "900 K": [0.03, 0.3, 3.0, 22]}}, "fermi_level_above_the_conduction_band_bottom_eV": {"300 K": [-0.07, 0.0, 0.11, 0.48], "600 K": [-0.19, -0.07, 0.09, 0.47], "900 K": [-0.34, -0.15, 0.05, 0.46]}, "conductivity_mass_in_electron_masses": {"300 K": [0.6, 0.6, 0.62, 0.72], "600 K": [0.62, 0.62, 0.63, 0.74], "900 K": [0.63, 0.63, 0.64, 0.75]}, "seebeck_mass_in_electron_masses": {"300 K": [0.68, 0.68, 0.7, 0.62], "600 K": [0.7, 0.7, 0.71, 0.67], "900 K": [0.7, 0.71, 0.71, 0.7]}, "highest_power_factor_over_relaxation_time_1e10_W_per_m_K2_s": {"300 K": 4.0, "600 K": 11, "900 K": 20}, "doping_at_that_power_factor_per_cm3": {"300 K": 5e+19, "600 K": 2e+20, "900 K": 2e+20}, "seebeck_coefficient_at_that_power_factor_microvolt_per_K": {"300 K": -129, "600 K": -127, "900 K": -140}, "gap_of_these_bands_eV": 3.4}, "structure": {"cell": {"a": 10.299, "b": 3.379, "c": 11.93}, "sites": [["Ba", "4c", 0.2463, 0.25, 0.1499], ["Lu", "4c", 0.0724, 0.25, 0.3897], ["Lu", "4c", 0.0782, 0.25, 0.8921], ["O", "4c", 0.07, 0.25, 0.5738], ["O", "4c", 0.2908, 0.25, 0.8461], ["O", "4c", 0.3866, 0.25, 0.5179], ["O", "4c", 0.4804, 0.25, 0.2825]], "relaxed_in": "r²SCAN", "starting_structure": "a calculated one from the Materials Project"}, "ground_state": {"method": "r²SCAN", "program": "dft", "energy_above_hull_meV_per_atom": 0, "magnetic_order": "none"}, "notes_on_the_results": {"notes": ["The bands have a gap of 3.40 eV, against a gap of 3.54 eV without spin–orbit coupling.", "Within 0.3 eV of their bottom, the conduction bands have minima at Γ (one valley).", "The sums count the calculated bands' states within 1.2 eV of the band edges, with BoltzTraP2's limit on the Fermi function's argument (fd._FD_XMAX) set to 60. For the second set, our script finds the mean squared velocity at each energy in bins of 0.005 meV, on up to eight randomly shifted k-meshes.", "BoltzTraP2 interpolated the bands from 459 k-points that symmetry leaves distinct, and misses further points near the edges by about 1 meV. The crystal's lattice planes lie up to 11.9 Å apart, so each k-point near a band edge was put on a line of 16 across the zone, at right angles to those planes. As a check, the sums were repeated with lines of half as many, and with a Fourier series that is smoother from one line to the next, each time with other random shifts. That changes the given tables of Seebeck coefficients and conductivities by 3% or less, with a coefficient's size taken as at least 86 μV/K and at most 500.", "The remaining notes are on the crystal's structure and ground state.", "Learned potentials relaxed some other structures of this formula and put them higher, and DFT didn't calculate them, so one may still be lower."]}, "run_times": {"this_property": ["r²SCAN+SOC single point with band energies, 6 runs (28 atoms, 24 k-points): from 59 s (bands at 28 k-points) to 12 min (bands at 113 k-points) on 16 vCPUs, summing to 29 min.", "BoltzTraP2, band interpolation and Boltzmann transport, 3 runs (28 atoms, 36 bands): from 23 s (244 irreducible k-points) to 28 s (459 irreducible k-points) on 4 vCPUs (AMD EPYC), summing to 75 s.", "BoltzTraP2, band interpolation and search for valleys (28 atoms, 36 bands, 126 irreducible k-points): 3 s on 4 vCPUs (AMD EPYC).", "Together these used 7.7 vCPU-hours."]}}